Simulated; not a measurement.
{"formula": "Li3EuMnN3", "space_group": "R-3", "property": "orbital make-up of the electronic states", "method": {"name": "r²SCAN, with Löwdin's projections of the states", "program": "our DFT code", "known_error": "In our tests on 61 crystals, our DFT code and VASP agreed within 0.05 eV on a centre and 1 point on a share nine times in ten, but another choice of orbitals often changes a share by 10 to 60% of itself, and typically moves a centre by 0.1 eV, or by 0.3 for an early metal's d and 0.7 for a metal's p."}, "notes": ["Our DFT code projects the states on free atoms' orbitals, made orthogonal by Löwdin's method, and our own script averages over energy, so counts and shares are approximate.", "A shell's centre is the mean energy of the middle 80% of its filled states, over all its element's atoms, and its marks are the means around their 10% and 90% points. Its count includes its share of the bonds, so a formally empty shell has one too.", "What a shell has below the lowest energy that is counted, as in the 2s bands of N, O and F, is left out, so its count can be short.", "Energies are from the valence-band top, and states are counted down to −12 eV. A shell may have gaps between its marks, so its centre is a mean and needn't be a level. Weight in a distant band can pull a mark far out, and the centre too.", "The shares of the highest filled and the lowest empty state are means over any states that are degenerate with them. Those within 0.3 eV can differ, since a flatter band nearby can outweigh that state.", "The rest of the states lies in shells that aren't named, such as most elements' outer s, or in no orbital, as between the atoms. Most metals' empty p shells aren't projected on, so their neighbours' counts and shares take in part of that weight.", "The d shell of Eu is wide enough to take in part of the neighbours' states, so its weight in the filled states can be too high.", "These states are calculated without spin–orbit coupling, which would split Eu 4f.", "The remaining notes are on the crystal's structure and ground state.", "r²SCAN can make the volume of a compound of divalent Eu 5% too small.", "A non-collinear magnetic order, of which none was calculated, may be lower.", "r²SCAN puts europium's filled 4f states too high, so the real gap may be much wider than r²SCAN's.", "r²SCAN can choose the wrong magnetic order, or give one to a crystal that really has none."], "caution": "The crystal's structure or ground state is in some doubt; see the notes after the results.", "values": {"filled_shells": {"Eu 5d": {"electrons_per_atom": 1.2, "centre_eV": -3.78, "lower_mark_eV": -5.3, "upper_mark_eV": -1.3}, "Eu 4f": {"electrons_per_atom": 6.8, "centre_eV": -0.31, "lower_mark_eV": -0.5, "upper_mark_eV": -0.1}, "Mn 3d": {"electrons_per_atom": 5.3, "centre_eV": -3.97, "lower_mark_eV": -5.5, "upper_mark_eV": -1.1}, "N 2p": {"electrons_per_atom": 4.3, "centre_eV": -3.82, "lower_mark_eV": -5.2, "upper_mark_eV": -1.9}}, "shares_within_0.3_eV_of_the_valence_band_top_percent": {"Eu 4f": 93, "N 2p": 3, "Mn 3d": 2, "Eu 5d": 1, "the rest": 1}, "shares_within_0.3_eV_of_the_conduction_band_bottom_percent": {"Mn 3d": 36, "N 2p": 28, "Eu 5d": 15, "Eu 4f": 11, "the rest": 9}, "shares_of_the_highest_filled_state_percent": {"Eu 4f": 87, "N 2p": 7, "Mn 3d": 3, "Eu 5d": 2, "the rest": 1}, "shares_of_the_lowest_empty_state_percent": {"Mn 3d": 29, "Eu 4f": 24, "N 2p": 21, "Eu 5d": 16, "the rest": 8}, "other_spins_edge_below_the_valence_band_top_eV": 0.93, "other_spins_edge_above_the_conduction_band_bottom_eV": 0.1, "top_and_bottom_have_opposite_spins": false}, "structure": {"cell": {"a": 5.762, "c": 18.718}, "sites": [["Li", "18f", 0.0261, 0.3924, 0.3693], ["Eu", "6c", 0, 0, 0.1611], ["Mn", "6c", 0, 0, 0.4356], ["N", "18f", 0.0058, 0.3012, 0.5883]], "relaxed_in": "r²SCAN", "starting_structure": "a calculated one from the Open Quantum Materials Database"}, "ground_state": {"method": "r²SCAN", "program": "our DFT code", "energy_above_hull_meV_per_atom": 0, "magnetic_order": "ferrimagnetic"}, "notes_on_the_results": {"notes": ["The remaining notes are on the crystal's structure and ground state.", "In its magnetic order, a distortion shifts atoms by up to 0.03 Å, which is averaged out in the structure that is given."]}, "run_times": {"this_property": ["Our DFT code, r²SCAN single point with density of states (16 atoms, 6×6×6 k-mesh, 12×12×12 k-mesh for the density of states, spin-polarised): 4.0 min on 16 vCPUs (Intel Xeon)."]}}